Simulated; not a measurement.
{"formula": "HfRhPtZn", "space_group": "F-43m", "property": "optical response and colour of a metal", "method": {"name": "r²SCAN", "program": "dft", "known_error": "In our tests on 21 metals, its reflectance near 633 nm missed the measured one by 4 percentage points in the median, but by 19 to 28 in copper, TiN and AuAl₂, and in an earlier test by 38 in VN."}, "notes": ["The spectrum is that of independent particles, without local fields or spin–orbit coupling. The free electrons' damping isn't calculated, but taken as 0.1 eV. The transitions between bands are smeared by 0.1 eV, and their lifetimes, which would smooth peaks and dips, are left out.", "A reflectance is a flat surface's at normal incidence, and the colour is that of its mirror reflection in daylight. They and ε are means over polarisations. The film is free-standing and has that mean ε, and the sunlight is AM1.5G. The sphere is far smaller than the wavelength, and a value for a range is a mean over photon energy. The dip is the lowest clear local minimum from 390 to 750 nm, and its place is only rough.", "The lowest plasmon is taken as the first energy at which ε₁ rises through zero with an ε₂ under 2, or under 5 if that zero is sharp. The strongest peak of energy loss can lie far higher. Over 8 eV ε₁ often grazes zero, so the plasmon can be many eV wide, and another zero could have counted. Its energy hasn't been tested against measurement."], "structure": {"cell": {"a": 6.308}, "sites": [["Hf", "4a", 0, 0, 0], ["Rh", "4c", 0.25, 0.25, 0.25], ["Pt", "4d", 0.75, 0.75, 0.75], ["Zn", "4b", 0.5, 0.5, 0.5]], "relaxed_in": "r²SCAN", "starting_structure": "a calculated one from the Alexandria database"}, "values": {"unscreened_plasma_energy_of_free_electrons_eV": 5.69, "lowest_plasmon_eV": 14.97, "interband_onset_eV": null, "reflectance_percent": {"450 nm": 42, "550 nm": 33, "633 nm": 46, "650 nm": 49}, "permittivity_at_633_nm": {"ε1": -2.0, "ε2": 9.0}, "dip_in_reflectance": {"wavelength_nm": 530, "reflectance_percent": 33}, "interband_ε2": {"0.5 eV": 16, "0.75 eV": 14, "1 eV": 26, "1.25 eV": 27, "1.5 eV": 15, "2 eV": 8.3, "3 eV": 13, "5 eV": 12}, "plasmonic_quality_−ε1/ε2_at_633_nm": 0.22, "colour_CIELAB": {"L*": 66, "a*": 11, "b*": -6, "C*": 12}, "sunlight_absorbed_by_an_opaque_piece_percent": 44, "daylight_through_a_10_nm_film_percent": 45, "absorption_of_a_small_sphere_in_water_um2_per_um3": {"400 to 700 nm": 17, "700 to 1350 nm": 6.8}, "mean_interband_ε2_from_800_to_2500_nm": 20}, "ground_state": {"method": "r²SCAN", "program": "dft", "energy_above_hull_meV_per_atom": 66, "magnetic_order": "none"}, "notes_on_the_results": {"notes": ["The mean ε₁ first rises through zero at 2.05 eV, but with an ε₂ of 8.5 that is too damped to count as a plasmon. The lowest zero that is sharp, or has little loss, is the plasmon at 14.97 eV.", "Up to 8 eV, the mean ε₂ of the transitions between bands has local peaks of 32 at 1.1 eV, 14 at 3.6 eV and 14 at 5.2 eV. It is already over 1 at 0.3 eV, the lowest energy that is looked at, so no onset is given. A clear window, in which it stays under 1 just above the plasmon, is looked for only where the plasmon lies under 5 eV.", "Between 0.5 and 5 eV, a small sphere of it in water absorbs with its most prominent peak at 2.00 eV, where its cross-section for each volume is 23 μm² per μm³ and ε is −1.1 + 8.7i. By 5 eV that cross-section has risen further, to 37. The sphere's plasmon needs ε₁ near −3.5 and a small ε₂."]}, "run_times": {"this_property": ["r²SCAN single point with independent-particle optics (4 atoms, 1,024 k-points, 73 bands, k·p interpolation between the k-points): 32 s on 4 vCPUs (Intel Xeon)."]}}